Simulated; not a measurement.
{"formula": "GeRuS", "space_group": "Pmn2_1", "property": "phonon spectrum", "method": {"name": "harmonic phonons by finite displacements in r²SCAN", "program": "The DFT code for the forces and phonopy 4.13 for the interpolation, with our own scripts for the force constants and sums", "known_error": "In our tests of r²SCAN on insulators without moments, the highest optical frequency at Γ, without any longitudinal shift, was typically 1.3% from the measured one (91 crystals) and the entropy at 298 K 1.2% (62), with nine in ten within about 6 and 4%, but one soft polar mode was 30% too low."}, "notes": ["The force constants are from frozen waves at 9 distinct wavevectors, on a superlattice that is at least 11 Å across.", "The LO–TO splitting is from Born charges and ε∞ found by perturbation theory with r²SCAN.", "The optical frequencies at Γ are without the shift of the longitudinal modes.", "The sums over the modes are given whether or not the crystal survives to each temperature, and leave out anharmonicity and thermal expansion.", "An instability between the calculated wavevectors could be missed, as could a weak one to a uniform strain.", "The Debye temperature is that of a Debye spectrum with the same mean frequency, and can lie far from the usual one, which rests on the sound waves.", "The dispersion's lines are in the reciprocal axes of the conventional cell, and run from Γ up to the wave that doubles the primitive cell. A point with * is interpolated, which is least sure for the lowest branches, and can make a real mode imaginary. At ζ = 0 the longitudinal modes have their shift for that direction.", "Wavevectors q are in the reciprocal axes of the conventional cell."], "structure": {"cell": {"a": 2.969, "b": 5.312, "c": 6.063}, "sites": [["Ge", "2a", 0, 0.0794, 0], ["Ru", "2a", 0, 0.2752, 0.3592], ["S", "2a", 0, 0.4236, 0.7373]], "relaxed_in": "r²SCAN", "starting_structure": "a calculated one from the Alexandria database"}, "values": {"has_imaginary_modes": false, "highest_frequency_cm-1": 438, "optical_frequencies_at_gamma_cm-1": [106, 134, 159, 167, 179, 212, 218, 272, 284, 317, 328, 340, 366, 393, 431], "highest_longitudinal_frequency_at_gamma_cm-1": 438, "frequencies_at_zone_boundary_cm-1": {"q = (0, 0, 1/2)": [81, 81, 108, 108, 142, 142, 154, 154, 212, 212, 293, 293, 331, 331, 340, 340, 415, 415], "q = (0, 1/2, 0)": [100, 102, 118, 121, 128, 164, 168, 169, 188, 207, 279, 299, 316, 336, 338, 356, 395, 434], "q = (0, 1/2, 1/2)": [102, 102, 127, 127, 143, 143, 160, 160, 213, 213, 280, 280, 329, 329, 346, 346, 413, 413], "q = (1/2, 1/2, 0)": [117, 117, 157, 157, 198, 198, 213, 213, 239, 239, 271, 271, 316, 316, 377, 377, 404, 404], "q = (1/2, 0, 0)": [131, 131, 185, 185, 201, 201, 210, 210, 230, 230, 269, 269, 313, 313, 379, 379, 399, 399], "q = (1/2, 1/2, 1/2)": [140, 140, 162, 162, 186, 186, 216, 216, 235, 235, 266, 266, 310, 310, 382, 382, 407, 407], "q = (1/2, 0, 1/2)": [143, 143, 182, 182, 204, 204, 206, 206, 240, 240, 270, 270, 309, 309, 381, 381, 399, 399]}, "dispersion_cm-1": {"(ζ, 0, 0)": {"ζ = 0": [0, 0, 0, 106, 159, 167, 173, 179, 212, 218, 272, 284, 317, 328, 366, 372, 393, 431], "ζ = 1/8*": [50, 59, 82, 127, 167, 178, 182, 187, 214, 217, 271, 281, 326, 329, 361, 375, 388, 424], "ζ = 1/4*": [88, 110, 143, 158, 177, 182, 210, 213, 219, 220, 268, 274, 321, 341, 363, 371, 392, 407], "ζ = 3/8*": [114, 137, 174, 176, 186, 194, 216, 217, 229, 229, 267, 269, 314, 325, 370, 386, 391, 400], "ζ = 1/2": [131, 131, 185, 185, 201, 201, 210, 210, 230, 230, 269, 269, 313, 313, 379, 379, 399, 399]}, "(0, ζ, 0)": {"ζ = 0": [0, 0, 0, 106, 134, 159, 167, 186, 212, 220, 272, 313, 317, 328, 340, 368, 393, 438], "ζ = 1/8*": [30, 34, 51, 106, 134, 161, 167, 181, 212, 219, 273, 310, 317, 330, 339, 366, 393, 437], "ζ = 1/4*": [59, 67, 98, 106, 132, 160, 166, 173, 208, 216, 276, 305, 317, 332, 339, 362, 394, 436], "ζ = 3/8*": [84, 96, 106, 126, 137, 149, 164, 171, 201, 210, 278, 301, 316, 335, 339, 358, 395, 435], "ζ = 1/2": [100, 102, 118, 121, 128, 164, 168, 169, 188, 207, 279, 299, 316, 336, 338, 356, 395, 434]}, "(0, 0, ζ)": {"ζ = 0": [0, 0, 0, 106, 134, 165, 167, 179, 216, 218, 284, 289, 317, 334, 340, 366, 397, 431], "ζ = 1/8*": [22, 31, 46, 105, 134, 161, 165, 178, 216, 217, 286, 290, 318, 333, 339, 363, 398, 430], "ζ = 1/4*": [43, 60, 88, 101, 135, 150, 157, 175, 214, 216, 289, 291, 322, 334, 338, 356, 402, 427], "ζ = 3/8*": [64, 86, 94, 117, 137, 140, 148, 168, 211, 214, 292, 292, 327, 335, 335, 347, 408, 421], "ζ = 1/2": [81, 81, 108, 108, 142, 142, 154, 154, 212, 212, 293, 293, 331, 331, 340, 340, 415, 415]}}, "density_of_states": {"bin_width_cm-1": 25, "percent_of_modes": [0, 0, 1, 2, 6, 9, 11, 9, 12, 5, 6, 5, 5, 7, 6, 10, 5, 1]}, "mean_frequency_cm-1": 246, "mean_frequency_by_element_cm-1": {"Ge": 189, "Ru": 212, "S": 338}, "debye_temperature_of_the_mean_frequency_K": 473, "widest_gap_cm-1": 24, "branch_groups": [{"branches": 10, "range_cm-1": [0, 242], "kinetic_energy_percent": {"Ru": 47, "Ge": 45}}, {"branches": 8, "range_cm-1": [266, 438], "kinetic_energy_percent": {"S": 65, "Ge": 19, "Ru": 16}}], "zero_point_energy_meV_per_atom": 45.8, "vibrational_free_energy_meV_per_atom": {"50 K": 46, "100 K": 44, "200 K": 33, "298 K": 12, "600 K": -93, "1000 K": -289}, "vibrational_entropy_J_per_K_mol_atoms": {"50 K": 1.1, "100 K": 5.7, "200 K": 16.2, "298 K": 24.4, "600 K": 40.7, "1000 K": 53.2}, "isochoric_heat_capacity_J_per_K_mol_atoms": {"50 K": 3.2, "100 K": 10.8, "200 K": 19.0, "298 K": 21.9, "600 K": 24.1, "1000 K": 24.6}, "isochoric_specific_heat_at_298_K_J_per_g_K": 0.32, "mean_on_site_force_constant_N_per_m": {"Ge": 172, "Ru": 299, "S": 227}, "rms_displacement_along_one_axis_at_298_K_Å": {"Ge": 0.066, "Ru": 0.052, "S": 0.06}, "rms_displacement_along_one_axis_at_0_K_Å": {"Ge": 0.037, "Ru": 0.03, "S": 0.042}, "rms_displacement_by_axis_at_298_K_Å": {"Ge": {"a": 0.074, "b": 0.061, "c": 0.063}, "Ru": {"a": 0.053, "b": 0.051, "c": 0.052}, "S": {"a": 0.06, "b": 0.059, "c": 0.061}}}, "ground_state": {"method": "r²SCAN", "program": "dft", "energy_above_hull_meV_per_atom": 20, "magnetic_order": "none"}, "notes_on_the_results": {"notes": ["The zone's boundary is listed only where a wave doubles the cell. The softest mode there has 66% of its kinetic energy on Ge and 26% on Ru, and moves the atoms mostly along a. Ge moves furthest.", "The remaining notes are on the crystal's structure and ground state.", "The crystal lies 20 meV per atom above another structure of this formula, one from Alexandria in space group Pmn2_1 too but with its atoms arranged differently.", "At its size, the gap in r²SCAN is typically 20 to 40% too narrow, by our tests, and can be under half the real one."]}, "run_times": {"this_property": ["r²SCAN single point, 15 runs (6 atoms, 512 k-points): 13 to 39 s each on 4 vCPUs, summing to 7.4 min.", "r²SCAN single point, 57 runs: from 11 s (12 atoms, 256 k-points) to 79 s (24 atoms, 128 k-points) on 16 vCPUs, summing to 24 min.", "r²SCAN DFPT permittivity and Born charges with their ground state (6 atoms, 240 k-points, further k-points of its own for the field's response): 13 s on 16 vCPUs (AMD EPYC).", "phonopy, phonon spectrum and thermal properties from given force constants (6 atoms): 2 s on 4 vCPUs (Intel Xeon).", "phonopy, phonon density of states from given force constants (6 atoms): 1 s on 4 vCPUs (Intel Xeon).", "phonopy, phonon dispersion from given force constants (6 atoms): 1 s on 4 vCPUs (Intel Xeon).", "Together these used 6.9 vCPU-hours."]}}